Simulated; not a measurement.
{"formula": "KNaTiO3", "space_group": "C2/c", "property": "Seebeck coefficient against doping and temperature", "of": {"carriers": "holes"}, "method": {"name": "Boltzmann equation at a constant relaxation time, on HSE06's bands with spin–orbit coupling, as our own script fitted them to its levels and r²SCAN's", "program": "The DFT code and BoltzTraP2 26.3.1", "known_error": "In our only tests with gaps over 1 eV in r²SCAN, on three oxides and TiCoSb, whose gaps reach 2.2 eV, it fell short of all 14 measured coefficients, typically by a third."}, "notes": ["BoltzTraP2 interpolated the bands from 179 k-points that symmetry leaves distinct, and misses further points near the edges by about 1 meV.", "Each mass is that of one parabolic band with as many holes and the same conductivity or Seebeck coefficient.", "While one sign of carrier conducts, the coefficient depends on how the relaxation time changes with energy, and not on its length. The second set of values has scattering in proportion to the density of states, which in doped crystals missed measurements by more, nearly always falling short, and sometimes had the wrong sign.", "Doping only moves the Fermi level in the static crystal's bands, which is crude at 10²¹ per cm³. Phonon drag and polarons are left out, and whether the crystal can be so doped or so heated isn't calculated.", "The remaining notes are on the crystal's structure and ground state.", "In a wide-gap oxide of Ti, V, Nb, Ta, Mo or W, the gap in r²SCAN is typically 0 to 15% below the measured edge of absorption, by our tests."], "caution": "Some of these results are doubtful; see the notes after them.", "values": {"net_doping_per_cm3": [1e+18, 1e+19, 1e+20, 1e+21], "seebeck_coefficient_microvolt_per_K": {"300 K": [659, 460, 264, 97], "600 K": [758, 560, 363, 183], "900 K": [824, 626, 428, 240]}, "seebeck_coefficient_with_scattering_by_density_of_states_microvolt_per_K": {"300 K": [612, 414, 220, 44], "600 K": [692, 494, 297, 110], "900 K": [749, 551, 353, 162]}, "seebeck_coefficient_by_axis_microvolt_per_K": {"best conducting": {"300 K": [668, 470, 275, 113], "600 K": [772, 573, 377, 194], "900 K": [833, 634, 437, 246]}, "second": {"300 K": [647, 449, 251, 69], "600 K": [730, 532, 335, 154], "900 K": [798, 600, 402, 216]}, "third": {"300 K": [638, 440, 249, 118], "600 K": [834, 636, 443, 282], "900 K": [916, 718, 520, 328]}}, "conductivity_over_relaxation_time_1e18_per_ohm_m_s": {"300 K": [0.011, 0.11, 1.1, 8.5], "600 K": [0.0081, 0.081, 0.8, 7.0], "900 K": [0.0063, 0.063, 0.63, 5.8]}, "conductivity_over_relaxation_time_by_axis_1e18_per_ohm_m_s": {"best conducting": {"300 K": [0.018, 0.18, 1.8, 16], "600 K": [0.015, 0.15, 1.5, 14], "900 K": [0.012, 0.12, 1.2, 12]}, "second": {"300 K": [0.014, 0.14, 1.3, 9.3], "600 K": [0.0088, 0.087, 0.85, 6.8], "900 K": [0.006, 0.06, 0.59, 5.2]}, "third": {"300 K": [0.00051, 0.0051, 0.048, 0.34], "600 K": [0.00046, 0.0046, 0.045, 0.46], "900 K": [0.00054, 0.0054, 0.055, 0.57]}}, "fermi_level_below_the_valence_band_top_eV": {"300 K": [-0.14, -0.08, -0.01, 0.08], "600 K": [-0.34, -0.22, -0.1, 0.04], "900 K": [-0.56, -0.39, -0.21, -0.02]}, "conductivity_mass_in_electron_masses": {"300 K": [2.6, 2.6, 2.7, 3.3], "600 K": [3.5, 3.5, 3.5, 4.0], "900 K": [4.5, 4.5, 4.5, 4.8]}, "seebeck_mass_in_electron_masses": {"300 K": [3.6, 3.6, 3.5, 3.5], "600 K": [3.9, 3.9, 3.9, 4.1], "900 K": [4.3, 4.3, 4.3, 4.5]}, "highest_power_factor_over_relaxation_time_1e10_W_per_m_K2_s": {"300 K": 9.3, "600 K": 24, "900 K": 33}, "doping_at_that_power_factor_per_cm3": {"300 K": 3e+20, "600 K": 1e+21, "900 K": 1e+21}, "seebeck_coefficient_at_that_power_factor_microvolt_per_K": {"300 K": 166, "600 K": 183, "900 K": 240}, "gap_of_these_bands_eV": 5.44}, "structure": {"cell": {"a": 5.763, "b": 10.953, "c": 5.457, "beta": 97.42}, "sites": [["K", "4e", 0, 0.237, 0.25], ["Na", "4e", 0, 0.9227, 0.25], ["Ti", "4e", 0, 0.5532, 0.25], ["O", "4e", 0, 0.7142, 0.25], ["O", "8f", 0.215, 0.4755, 0.4959]], "relaxed_in": "r²SCAN", "starting_structure": "a calculated one from the Materials Project"}, "ground_state": {"method": "r²SCAN", "program": "dft", "energy_above_hull_meV_per_atom": 0, "magnetic_order": "none"}, "notes_on_the_results": {"notes": ["The bands are r²SCAN's, corrected by a fit to HSE06's own levels at 43 k-points. Near the edges the fit misses a point that is left out of it by about 5 meV, on average.", "The bands have a gap of 5.44 eV, against a gap of 4.14 eV in r²SCAN with spin–orbit coupling.", "Within 0.3 eV of their top, the valence bands have maxima at the zone-boundary point k = (0, 1, 0) (one valley) and at Γ (one valley, shared by 2 bands, 0.19 eV lower). Here k is in the reciprocal axes of the conventional cell. Valleys with a barrier of under 15 meV between them count as one.", "The values without an axis are for grains of all orientations side by side. In so low a symmetry the axes are the conductivity's principal ones, which are found anew at each doping and temperature. It can conduct under 5% as well along the third as it does at best, so the coefficient there is of little use.", "The highest power factor is sought among the dopings of 10¹⁷ to 10²¹ per cm³ that give the coefficient the carriers' own sign, and leave the Fermi level within 0.5 eV of the gap. At 600 and 900 K it is still rising at one of those limits."]}, "run_times": {"this_property": ["r²SCAN+SOC single point with band energies, 4 runs (12 atoms, 64 k-points): from 10 s (bands at 10 k-points) to 21 s (bands at 116 k-points) on 16 vCPUs (AMD EPYC), summing to 61 s.", "Gaussian-process model of a hybrid's correction to the bands, 3 runs: 1 s each on 4 vCPUs (Intel Xeon), summing to 3 s.", "HSE06+SOC single point with band energies, 2 runs (12 atoms, 3×3×3 k-mesh, light settings): 62 s (bands at 15 k-points) and 68 s (bands at 18 k-points) on 16 vCPUs (AMD EPYC).", "BoltzTraP2, band interpolation and Boltzmann transport (12 atoms, 12 bands, 179 irreducible k-points): 5 s on 4 vCPUs (Intel Xeon).", "BoltzTraP2, band interpolation and search for valleys (12 atoms, 12 bands, 179 irreducible k-points): 2 s on 4 vCPUs (Intel Xeon).", "Together these used 52 vCPU-minutes."]}}